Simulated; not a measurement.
{"defect": "one of the stack's own Si–Si bonds", "passivant": "H", "place": "1.6 Å into the Si₀.₇₅Ge₀.₂₅ from interface 1, strained Si₀.₇₅Ge₀.₂₅(001) under SiO₂", "stack": "SiO₂ on strained Si₀.₇₅Ge₀.₂₅(001)", "series": ["the passivants of one bond (at Si89–Si104, one of the stack's own Si–Si bonds) in a stack of SiO₂ on strained Si₀.₇₅Ge₀.₂₅(001), by the passivant"], "model": "The clean cell has 208 atoms and is 10.9 × 10.9 Å in the plane. It repeats 18 Å of Si₀.₇₅Ge₀.₂₅ and 12 Å of amorphous SiO₂, with no vacuum. In the plane the Si₀.₇₅Ge₀.₂₅ has r²SCAN's lattice constant of Si (a = 5.444 Å). The alloy is ordered, but its atoms that bond to the film's anions are all Si, and so are those that bear H. Its band edges are those of a 16-atom cell of another order, which in r²SCAN lay within 0.06 eV (about 10% of the gap) of the mean of six random 64-atom ones. The film is one small, fully bonded network of about 2.2 g/cm³, which stands in for the glass. The channel's atoms with one, two and three bonds to O number 2, 5 and 2 at interface 1, and 2, 5 and 0 at interface 2. The cell has the bonds of a model of SiO₂ on Si(001). That is one of 48 networks that were annealed by switching bonds under a model of springs, with six H atoms on chosen sorts of site. The learned potential PET-MAD relaxed the lowest, and r²SCAN chose among eight for a low energy, a clean gap, a small field in the channel and a usual density. The cell was aged until 47 anneals and pushes with PET-MAD proposed nothing that r²SCAN put 0.01 eV lower. r²SCAN then relaxed its atoms and its period. A real interface has many local structures, and this is only one. The disorder of so small a cell leaves a built-in field of about 0.5 V/nm in the film, in HSE06, which shifts its levels with depth. The alloy's order has two planes of pure Si and two of half Ge in turn, which a trend with depth will follow. The three planes beside interface 2 have no Ge.", "method": "Plane-wave PAW DFT in our DFT code, with waves that fade out about a cutoff of 510 eV and end at 561, the one k-point (¼, ¼, ¼) and 0.01 eV of Gaussian smearing. The meta-GGA r²SCAN and the screened hybrid HSE06 each relaxed all the atoms, at a fixed lattice. The learned potential PET-MAD, which knows no charge, relaxed 44 starts of the bare defect and 48 with the passivant, and proposed their forms. Rough neutral single points, and then the relaxed states' orbitals, suggested which charges could be stable with the Fermi level between about -1.6 and 2.5 eV on HSE06's scale below. No charge past ±4 was tried, nor past ±2 in a cell that differs from the clean one only by an O atom or an added H. r²SCAN relaxed the likeliest forms, and any that were built by rule, with the charge +2, +1 or 0 when bare and +1, 0 or −1 with the passivant. In each charge that the bare defect or the passivated one held, it also relaxed any new form among the lowest two that another learned potential found from those forms and 32 or more distortions. For the bare and the passivated defect that search had two rounds, whose starts and forms are counted together, repeats included. The second had more and other distortions, and handed up to twice as many forms to r²SCAN. HSE06 relaxed the lowest of them, and further starts. Each charge's lowest state was then solved again with a free spin and a search for lower electronic states. A charge counts only if it stays at the defect, and its periodic images are removed by this study's own solution of Komsa and Pasquarello's model for layered dielectrics. The single points are only of the charges that HSE06 holds. So small a cell can't show a shallow level. A layer's band edges are calculated apart, in the same functional on a k-mesh, and lined up by the potential at its inner atoms. They are the bulk material's, and lack a thin layer's confinement, though a monolayer's are those of the lone sheet. A crystal's have r²SCAN's shift from spin–orbit coupling, which nothing else has, and a glass's lie in the tails of its bands. No energy has vibrations or temperature.", "known_errors": "Against 10 measured activation energies of H₂'s reaction with dangling bonds and of the H's loss, with zero-point terms, HSE06 was 0.35 eV off on average (16% of their size). That missed our marks, but beat predicting no change between like cases. The others' mean misses were: HISS 0.36 eV (17%), r²SCAN 0.39 eV (18%). At the Si and Ge of a channel, its barriers counted from H₂ in the gas were on average 0.33 eV too low (21%), and its energies to free an H atom 0.48 eV too high (18%). Some of the measured barriers count from H₂ dissolved in the oxide, which could move that first error by 0.1 eV (6%) either way. Those are all in Si, SiGe, SiC or SiO₂, and no other material's, passivant's or step's energy was checked. r²SCAN's anharmonic X–H stretches were on average 2.6% from 12 measured ones, some of them on free surfaces. That failed our check, as it did no better between like cases than predicting no change. Against 10 measured levels of dangling bonds at Si and SiC under SiO₂, HSE06 was 0.58 eV off on average (28% of the gap). That failed our check, as it did no better between like cases than predicting no change. On Si its +1/0 levels were on average 0.31 eV too low (28%), and its 0/−1 levels 0.13 eV too high (12%). On SiC those of a C adatom over a second-layer C, which may not be the measured centre, were 2.01 eV too high (62%). Against 46 measured levels of main-group defects in bulk crystals, placed in the middle of such stacks' channels, HSE06 gave a value for 43, and was 0.13 eV off on average (7% of the gap). That missed our marks, but beat predicting no change between like cases. Against 24 measured levels of transition metals placed likewise, HSE06 was 0.18 eV off on average (13% of the gap). That passed our check. Against 9 measured levels in insulators, which are less surely assigned, HSE06 gave a value for 7, and was 0.54 eV off on average (8% of the insulator's calculated gap), mostly too low. That missed our marks, but beat predicting no change between like cases. Against 36 measured valence offsets at insulators, HSE06 was 0.73 eV off on average (36% of their size), mostly too low. That missed our marks, but beat predicting no change between like cases. HSE06's isotropic hyperfine couplings were a median of 22% from 9 measured ones. That missed our marks, but beat predicting no change between like cases. A 4×4 k-mesh moved r²SCAN's formation energies of seven defects by up to 0.03 eV (about 1%) in a stack on Si that is 12 Å wide, and a Si vacancy's by 0.18 eV (about 5%) in one of 11 Å. The search for forms had one round unless the method says two, and it can miss a lower one, above all in a glass. After one round, a harder search put some charge over 0.1 eV lower in r²SCAN in 18 of 70 random defects, by 0.55 eV on average (19% of those formation energies) and up to 1.3. After two, a third round did so in 8 of 50 others, by 0.47 eV on average (23% of those formation energies) and up to 1.0. A state with fewer than two unpaired electrons had our DFT code's light search for lower electronic states, and its standard one lowered none of 180 such states. In 139 defects, VASP's r²SCAN levels on the same structures differed by 0.02 eV on average (0.8% of the first layer's HSE06 gap). In 73 cases drawn at random, a wider search from another seed found a passivated form over 0.1 eV lower in r²SCAN for 21, by up to 3.44 eV (74% of its binding energy). In 69 cases, VASP's r²SCAN binding energy on the same structures differed by 0.03 eV on average (0.5%).", "notes": ["The lone interstitial: In HSE06's charge +1 it brings the new bonds Si55–H209 and Ge61–H209. In HSE06's charge −1 it brings the new bond Si64–H209.", "Bare: At a level outside the gap of Si₀.₇₅Ge₀.₂₅, one of the two charges would in time give its carrier to those bands. It stays at the defect here, since this thin cell's gap is wider or its own atoms hold it.", "With the passivant: In charge 0 it lies 0.6 Å into the Si₀.₇₅Ge₀.₂₅ from interface 1, strained Si₀.₇₅Ge₀.₂₅(001) under SiO₂.", "With the passivant: In charge −1 it lies 0.6 Å into the Si₀.₇₅Ge₀.₂₅ from interface 1, strained Si₀.₇₅Ge₀.₂₅(001) under SiO₂."], "conventions": "Edges, levels and orbitals count from each functional's own valence edge of Si₀.₇₅Ge₀.₂₅, where that layer comes nearest to the bare defect, though a lone interstitial inside that layer counts from the edge at its own place. A built-in field makes that edge vary with depth, which moves any energy that changes the charge. A binding energy is what it takes to remove the passivant, and a reaction energy is negative where passivation gives energy off. An energy at an edge or at mid-gap has the Fermi level there in Si₀.₇₅Ge₀.₂₅, and each defect in its lowest held charge. Atoms keep their numbers in the clean stack, added ones follow those, and z runs across the layers. Each near atom is at its periodic image nearest the defect, so a bond may cross the cell's edge. An IAO charge is an atom's charge in our DFT code's intrinsic atomic orbitals.", "band_edges_eV": {"HSE06": {"Si₀.₇₅Ge₀.₂₅": {"valence": 0.0, "conduction": 0.91}, "amorphous SiO₂": {"valence": -3.74, "conduction": 3.73}}, "HISS": {"Si₀.₇₅Ge₀.₂₅": {"valence": 0.0, "conduction": 1.17}, "amorphous SiO₂": {"valence": -4.26, "conduction": 4.28}}, "TASK": {"Si₀.₇₅Ge₀.₂₅": {"valence": 0.0, "conduction": 0.84}, "amorphous SiO₂": {"valence": -3.56, "conduction": 4.93}}, "r²SCAN": {"Si₀.₇₅Ge₀.₂₅": {"valence": 0.0, "conduction": 0.57}, "amorphous SiO₂": {"valence": -3.14, "conduction": 3.22}}, "G₀W₀ from HSE06, in the bulk crystal, on HSE06's scale, with no like correction to the defect's levels": {"known_error": "G₀W₀'s edges aren't shown to be better than the hybrids'. It has no vertex terms or vibrations, its gap of Si is 1.41 eV, or 26% over the 1.12 measured at room temperature, and a start from r²SCAN made seven crystals' gaps 6 to 15% narrower.", "Si₀.₇₅Ge₀.₂₅": {"valence": -0.55, "conduction": 0.63}}}, "binding_energy_eV": {"against a free H atom": {"with both in charge +1": {"HSE06": 2.68, "HISS": 2.73, "r²SCAN": 2.78}, "with both in charge 0": {"HSE06": 0.92, "HISS": 0.89, "r²SCAN": 1.06}, "at the valence edge": {"HSE06": 1.56, "HISS": 1.71, "r²SCAN": 1.46}, "at mid-gap": {"HSE06": 1.1, "HISS": 1.12, "r²SCAN": 1.18}, "at the conduction edge": {"HSE06": 1.3, "HISS": 1.24, "r²SCAN": 1.33}}, "against interstitial H, as found at one place 8.3 Å into the Si₀.₇₅Ge₀.₂₅": {"at the valence edge, where HSE06 gives that the charge +1": {"HSE06": 0.4, "r²SCAN": 0.41}, "at mid-gap, where HSE06 gives that the charge −1": {"HSE06": 0.39, "r²SCAN": 0.34}, "at the conduction edge, where HSE06 gives that the charge −1": {"HSE06": 0.13, "r²SCAN": 0.21}}}, "reaction_energy_at_mid-gap_eV": {"exchanging atoms with H₂ molecules": {"HSE06": 1.17, "HISS": 1.14, "r²SCAN": 1.16}}, "effect on the gap of Si₀.₇₅Ge₀.₂₅": {"bare, it is neutral across the gap; with the passivant, it has a deep level in the gap": ["HSE06", "HISS", "TASK", "r²SCAN"]}, "lowest_held_charges_as_the_Fermi_level_rises_through_that_gap": {"bare": {"HSE06": ["0"], "HISS": ["0"], "TASK": ["0"], "r²SCAN": ["0"]}, "passivated": {"HSE06": ["+1", "−1"], "HISS": ["+1", "0", "−1"], "TASK": ["+1", "−1"], "r²SCAN": ["+1", "−1"]}}, "charge_transition_levels_eV": {"bare": {"+2/+1, which are never the lowest together in HSE06": {"HSE06": -0.3, "HISS": -0.19, "TASK": -0.76, "r²SCAN": -0.55}, "+2/0": {"HSE06": -0.71, "HISS": -0.61, "TASK": -1.23, "r²SCAN": -0.93}, "+1/0, which are never the lowest together in HSE06": {"HSE06": -1.12, "HISS": -1.02, "TASK": -1.71, "r²SCAN": -1.32}}, "passivated": {"+1/0, which are never the lowest together in HSE06": {"HSE06": 0.63, "HISS": 0.82, "TASK": 0.62, "r²SCAN": 0.4}, "+1/−1": {"HSE06": 0.59, "HISS": 0.82, "TASK": 0.44, "r²SCAN": 0.35}, "0/−1, which are never the lowest together in HSE06": {"HSE06": 0.54, "HISS": 0.83, "TASK": 0.25, "r²SCAN": 0.3}}}, "agreement_of_the_functionals": {"spread_of_the_binding_energy_at_mid-gap": "0.08 eV, or 7% of HSE06's binding energy", "all_give_the_reaction_with_the_elements_one_sign": true}, "bare_at_mid-gap_in_HSE06": [{"charge": "0", "net_spin_moment_mu_B": 0, "atoms": [{"atom": "Si89", "bonds_angstrom": {"O107": 1.637, "Si83": 2.313, "Si104": 2.333, "Si86": 2.338}, "bond_angles_degrees": [101.9, 103.6, 106.2, 111.6, 112.7, 119.8], "iao_charge": 0.47, "iao_charge_in_the_clean_stack": 0.47}, {"atom": "Si104", "bonds_angstrom": {"O196": 1.64, "O144": 1.649, "Si96": 2.308, "Si89": 2.333}, "bond_angles_degrees": [104.4, 107.1, 107.2, 108.5, 109.8, 119.6], "iao_charge": 1.03, "iao_charge_in_the_clean_stack": 1.03}], "distances_across_the_defect_angstrom": {"Si89–Si104": 2.33}, "largest_move_of_a_host_atom_angstrom": {"within 5 Å": 0.0, "beyond": 0.01}, "included_correction_for_periodic_images_eV": 0.0}], "passivated_in_HSE06": [{"charge": "+1", "net_spin_moment_mu_B": 0, "atoms": [{"atom": "H209", "bonds_angstrom": {"Si104": 1.589, "Si89": 1.61}, "bond_angles_degrees": [141.9], "iao_charge": -0.18}, {"atom": "Si89", "bonds_angstrom": {"O107": 1.605, "H209": 1.61, "Si83": 2.284, "Si86": 2.305}, "bond_angles_degrees": [91.9, 102.9, 108.9, 109.3, 116.7, 122.6], "iao_charge": 0.77, "iao_charge_in_the_clean_stack": 0.47}, {"atom": "Si104", "bonds_angstrom": {"H209": 1.589, "O196": 1.606, "O144": 1.608, "Si96": 2.274}, "bond_angles_degrees": [98.0, 104.6, 106.2, 112.4, 115.0, 117.8], "iao_charge": 1.28, "iao_charge_in_the_clean_stack": 1.03}], "distances_across_the_defect_angstrom": {"Si89–Si104": 3.02}, "new_bonds_angstrom": {"Si89–H209": 1.61, "Si104–H209": 1.59}, "broken_bonds_angstrom": {"Si89–Si104": 3.02}, "largest_move_of_a_host_atom_angstrom": {"within 5 Å": 0.35, "beyond": 0.09}, "included_correction_for_periodic_images_eV": 0.05, "near_atoms_angstrom": {"Si104": [0.15, 0.04, -0.08], "O144": [-0.65, 1.39, 0.29], "O196": [0.8, -0.66, 1.21], "H209": [1.5, 0.51, -0.78], "Si96": [-0.8, -1.38, -1.57], "Si101": [-1.75, 2.52, -0.21], "Si131": [1.58, -1.94, 1.89], "Si89": [2.05, 1.35, -2.03], "Ge103": [-2.1, -2.41, 0.19], "O174": [-3.08, 0.29, 2.12], "O191": [0.58, -3.21, 1.89], "O107": [2.95, 2.28, -1.08], "Si105": [-3.69, -1.0, 1.3], "Si86": [0.53, 2.68, -3.14], "Si125": [-1.01, -3.57, 2.08], "Si97": [2.68, 3.36, 0.11], "Si83": [3.39, -0.15, -3.11], "O169": [-1.96, 1.31, 4.22], "Si75": [1.93, -1.45, -4.36], "Si135": [-3.37, 0.84, 3.63], "O201": [-1.28, -3.25, 3.65]}}, {"charge": "0", "net_spin_moment_mu_B": 1, "atoms": [{"atom": "H209", "bonds_angstrom": {"Si104": 1.481}, "iao_charge": -0.16}, {"atom": "Si89", "bonds_angstrom": {"O107": 1.639, "Si83": 2.319, "Si86": 2.326, "Si96": 2.463}, "bond_angles_degrees": [106.0, 106.2, 106.3, 110.8, 113.2, 114.6], "iao_charge": 0.57, "iao_charge_in_the_clean_stack": 0.47}, {"atom": "Si104", "bonds_angstrom": {"H209": 1.481, "O196": 1.635, "O144": 1.64, "Si96": 2.351}, "bond_angles_degrees": [99.9, 101.4, 102.9, 104.3, 118.0, 131.9], "iao_charge": 1.16, "iao_charge_in_the_clean_stack": 1.03}, {"atom": "Ge103", "bonds_angstrom": {"Si105": 2.408, "Si125": 2.448, "Ge95": 2.522}, "bond_angles_degrees": [104.8, 111.2, 118.6], "iao_charge": -0.24, "iao_charge_in_the_clean_stack": -0.24}, {"atom": "Si96", "bonds_angstrom": {"Si104": 2.351, "Si87": 2.359, "Si88": 2.378, "Si89": 2.463}, "bond_angles_degrees": [87.8, 104.5, 104.6, 110.2, 111.2, 131.7], "iao_charge": -0.12, "iao_charge_in_the_clean_stack": -0.08}], "distances_across_the_defect_angstrom": {"Si89–Si104": 3.34}, "new_bonds_angstrom": {"Si89–Si96": 2.46, "Si104–H209": 1.48}, "broken_bonds_angstrom": {"Si89–Si104": 3.34, "Si96–Ge103": 3.32}, "largest_move_of_a_host_atom_angstrom": {"within 5 Å": 1.21, "beyond": 0.39}, "hirshfeld_spins": {"Ge103": 0.42, "Si96": 0.07, "Si104": 0.06}, "hyperfine_couplings_MHz": [{"atom": "Ge103", "isotope": "Ge-73", "isotropic": -138.9, "principal_values": [-186.3, -115.8, -114.4]}, {"atom": "Si104", "isotope": "Si-29", "isotropic": -85.0, "principal_values": [-91.0, -83.6, -80.3]}, {"atom": "Si89", "isotope": "Si-29", "isotropic": -54.1, "principal_values": [-70.9, -45.9, -45.6]}, {"atom": "Si96", "isotope": "Si-29", "isotropic": -51.3, "principal_values": [-63.9, -47.5, -42.7]}], "localised_orbitals": [{"eV": 0.88, "spin": "down", "filling": 0.0, "share_on_the_near_atoms": 0.65, "largest_shares": {"Ge103": 0.32, "Si96": 0.07, "Ge95": 0.06, "Si89": 0.05}}], "included_correction_for_periodic_images_eV": 0.0}, {"charge": "−1", "net_spin_moment_mu_B": 0, "atoms": [{"atom": "H209", "bonds_angstrom": {"Si104": 1.528}, "iao_charge": -0.21}, {"atom": "Si89", "bonds_angstrom": {"O107": 1.643, "Si83": 2.314, "Si86": 2.319, "Si96": 2.38}, "bond_angles_degrees": [105.2, 105.7, 105.9, 111.4, 112.3, 116.4], "iao_charge": 0.56, "iao_charge_in_the_clean_stack": 0.47}, {"atom": "Si104", "bonds_angstrom": {"H209": 1.528, "O196": 1.666, "O144": 1.68, "Si96": 2.375, "Ge103": 2.497}, "iao_charge": 1.06, "iao_charge_in_the_clean_stack": 1.03}, {"atom": "Si96", "bonds_angstrom": {"Si87": 2.351, "Si88": 2.363, "Si104": 2.375, "Si89": 2.38}, "bond_angles_degrees": [96.8, 106.9, 107.5, 107.6, 110.7, 125.4], "iao_charge": -0.14, "iao_charge_in_the_clean_stack": -0.08}, {"atom": "Ge103", "bonds_angstrom": {"Si105": 2.373, "Si125": 2.418, "Si104": 2.497, "Ge95": 2.576}, "bond_angles_degrees": [93.1, 94.2, 106.0, 107.2, 114.0, 137.9], "iao_charge": -0.38, "iao_charge_in_the_clean_stack": -0.24}], "distances_across_the_defect_angstrom": {"Si89–Si104": 3.56}, "new_bonds_angstrom": {"Si89–Si96": 2.38, "Ge103–Si104": 2.5, "Si104–H209": 1.53}, "broken_bonds_angstrom": {"Si89–Si104": 3.56, "Si96–Ge103": 3.42}, "largest_move_of_a_host_atom_angstrom": {"within 5 Å": 1.33, "beyond": 0.41}, "localised_orbitals": [{"eV": 0.28, "spin": "both", "filling": 1.0, "share_on_the_near_atoms": 0.72, "largest_shares": {"Ge103": 0.22, "Si96": 0.16, "Si104": 0.09, "Si89": 0.06}}], "included_correction_for_periodic_images_eV": 0.05}], "hydrogen's_vibrations_in_r²SCAN": {"charge": "+1", "harmonic_modes_of_its_H_with_all_other_atoms_held_per_cm": [655, 936, 1988], "their_zero_point_energy_eV": {"H": 0.222, "D": 0.157}}, "higher_forms_with_the_passivant": {"charge +1": {"r²SCAN": [{"eV_higher": 0.18, "net_spin_moment_mu_B": 0, "new_bonds_angstrom": {"Si96–H209": 1.57, "Si104–H209": 1.61}, "broken_bonds_angstrom": {"Si96–Si104": 3.03}}, {"eV_higher": 0.31, "net_spin_moment_mu_B": 0, "new_bonds_angstrom": {"O144–H209": 0.99}}, {"eV_higher": 0.36, "net_spin_moment_mu_B": 0, "new_bonds_angstrom": {"O107–H209": 0.99}}, {"eV_higher": 0.4, "net_spin_moment_mu_B": 0, "new_bonds_angstrom": {"Si89–H209": 1.61, "Si96–H209": 1.62, "Ge103–Si104": 2.43}, "broken_bonds_angstrom": {"Si89–Si104": 3.9, "Si96–Ge103": 3.42}}, {"eV_higher": 0.64, "net_spin_moment_mu_B": 0, "new_bonds_angstrom": {"Si104–H209": 1.47}, "broken_bonds_angstrom": {"Si89–Si104": 3.3, "Si96–Ge103": 2.84}}, {"eV_higher": 0.69, "net_spin_moment_mu_B": 0, "new_bonds_angstrom": {"O197–H209": 0.98}}]}, "charge 0": {"HSE06": [{"eV_higher": 0.11, "net_spin_moment_mu_B": 1, "new_bonds_angstrom": {"Si104–H209": 1.49}, "broken_bonds_angstrom": {"Si89–Si104": 2.79}}], "r²SCAN": [{"eV_higher": 0.07, "net_spin_moment_mu_B": 1, "new_bonds_angstrom": {"Si104–H209": 1.49}, "broken_bonds_angstrom": {"Si89–Si104": 2.78}}, {"eV_higher": 0.14, "net_spin_moment_mu_B": 1, "new_bonds_angstrom": {"Si104–H209": 1.48}, "broken_bonds_angstrom": {"Si89–Si104": 3.29}}, {"eV_higher": 0.27, "net_spin_moment_mu_B": 1, "new_bonds_angstrom": {"Si89–Si96": 2.57, "Ge103–Si104": 2.43, "Si104–H209": 1.46}, "broken_bonds_angstrom": {"Si89–Si104": 3.72, "Ge95–Ge103": 3.07, "Si96–Si104": 3.11}}, {"eV_higher": 1.84, "net_spin_moment_mu_B": 1, "new_bonds_angstrom": {"Si75–Si89": 2.33, "Si83–O107": 1.66, "Si104–H209": 1.46}, "broken_bonds_angstrom": {"Si75–Si83": 3.47, "Si89–Si104": 3.09, "Si89–O107": 3.04}}]}, "charge −1": {"HSE06": [{"eV_higher": 0.05, "net_spin_moment_mu_B": 0, "new_bonds_angstrom": {"Ge103–H209": 1.57}, "broken_bonds_angstrom": {"Ge95–Ge103": 3.28}}], "r²SCAN": [{"eV_higher": 0.07, "net_spin_moment_mu_B": 0, "new_bonds_angstrom": {"Ge103–H209": 1.57}, "broken_bonds_angstrom": {"Ge95–Ge103": 3.28}}, {"eV_higher": 0.37, "net_spin_moment_mu_B": 0, "new_bonds_angstrom": {"Si104–H209": 1.51}}, {"eV_higher": 0.41, "net_spin_moment_mu_B": 0, "new_bonds_angstrom": {"Si104–H209": 1.56}}, {"eV_higher": 0.45, "net_spin_moment_mu_B": 0, "new_bonds_angstrom": {"Si89–H209": 1.8, "Si97–H209": 1.69}}, {"eV_higher": 1.85, "net_spin_moment_mu_B": 0, "new_bonds_angstrom": {"Si75–Si89": 2.34, "Si83–O107": 1.67, "Si89–Si96": 2.62, "Si104–H209": 1.46}, "broken_bonds_angstrom": {"Si75–Si83": 3.36, "Si89–Si104": 3.1, "Si89–O107": 3.08}}]}}, "run_times": ["r²SCAN relaxation in our DFT code, 40 runs (208 to 209 atoms): 37 to 507 s each on 16 vCPUs (AMD EPYC, AMD EPYC 9755, AMD EPYC 9R45, Intel Xeon, Intel Xeon 6975P-C, Intel Xeon Platinum 8488C).", "search of the defect's forms with the learned potential PET-MAD, 6 runs (208 to 209 atoms): 156 to 334 s each on 16 vCPUs (AMD EPYC, Intel Xeon).", "r²SCAN single point with a search for lower states in our DFT code, 10 runs (208 to 209 atoms): 89 to 326 s each on 16 vCPUs (AMD EPYC, AMD EPYC 9R45, Intel Xeon, Intel Xeon 6975P-C).", "r²SCAN rough single points on the proposed forms in our DFT code, 13 runs (208 to 209 atoms): 49 to 177 s each on 16 vCPUs (AMD EPYC, AMD EPYC 9755, Intel Xeon, Intel Xeon 6975P-C).", "relaxations with a learned potential, and not DFT, 18 runs (208 to 209 atoms): 5 to 13 s each on one shared H100.", "HSE06 relaxation in our DFT code, 9 runs (208 to 209 atoms): 219 to 1,357 s each on 16 vCPUs (AMD EPYC, AMD EPYC 9755, AMD EPYC 9R45, Intel Xeon, Intel Xeon 6975P-C).", "HSE06 single point with a search for lower states in our DFT code, 4 runs (208 to 209 atoms): 30 to 34 s each on one H100.", "HSE06 relaxation in our DFT code, 3 runs (208 atoms): 15 to 25 s each on one H200.", "HSE06 single point with a search for lower states in our DFT code, 3 runs (208 atoms): 27 to 33 s each on one H200.", "HISS single point with a search for lower states in our DFT code, 4 runs (208 atoms): 42 to 58 s each on one H200.", "TASK single point with a search for lower states in our DFT code, 4 runs (208 atoms): 90 to 202 s each on 16 vCPUs (AMD EPYC, Intel Xeon).", "r²SCAN relaxation in our DFT code, 28 runs (208 to 209 atoms): 10 to 22 s each on one H100.", "r²SCAN single point with a search for lower states in our DFT code, 3 runs (209 atoms): 10 to 12 s each on one H100.", "HSE06 relaxation in our DFT code, 5 runs (209 atoms): 14 to 23 s each on one H100.", "HISS single point with a search for lower states in our DFT code, 3 runs (209 atoms): 44 to 45 s each on one H100.", "TASK single point with a search for lower states in our DFT code, 3 runs (209 atoms): 11 to 12 s each on one H100.", "r²SCAN displacements of hydrogen in our DFT code (209 atoms): 216 s on 16 vCPUs (AMD EPYC 9755).", "HSE06 single point with a search for lower states in our DFT code, 3 runs (209 atoms): 539 to 1,024 s each on 32 vCPUs (AMD EPYC 9755, Intel Xeon)."]}